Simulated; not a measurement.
{"material": "amorphous SiO₂/largely crystalline HfO₂ with an oxide layer of 75% Pa and 25% Eu", "family": "dipole layers between amorphous silica and largely crystalline hafnia", "design": {"dopant": "Pa", "codopant": "Eu", "share": 25}, "added_cations_1e14_per_cm2": {"Eu": 1.81, "Pa": 5.44}, "method": "Learned potentials made this structure. NEP89 quenched the two films, and PET-MAD relaxed them, and then, with every mass set to 25 u, melted the middle of the stack at 5000 K, held it at 3200 K for 4.5 ps, cooled it to 1400 K in 9 ps and then to 100 K, and relaxed it. r²SCAN in VASP at 420 eV (PAW, Γ point, dipole correction) then relaxed it for up to 12 steps, towards 0.12 eV/Å. Atoms tagged 0 stayed where the potentials put them, and those tagged 2 moved as one body. A threshold shift is the vacuum step of a blank, which is the same stack with a layer of HfO₂, less this stack's. The learned potential is poor for open 4f shells, so it melted Y in place of Eu, and only the DFT relaxation tells the two apart. There Eu is trivalent, with its 4f electrons held in the core, so their levels are left out of the gap. Our DFT code has no PAW file of Eu, Gd or Yb with 4f in the core, so VASP calculated these cells. The undoped ones are our DFT code's.", "check_against_measurements": "This method missed its check: for six elements, differences between mean shifts were 0.32 V off, where 0.25 was allowed and predicting no change gives 0.44. That supports a large change's direction, and not its size. The other quantities are unchecked. No measured shift was compared for Eu. No measured shift was compared for Pa.", "limits": "There is no silicon channel, gate metal or fixed charge, and the layer was put at the interface by hand. The potentials have no explicit long-range electrostatics. PET-MAD's energies favour large dipoles more than r²SCAN's do, so it probably exaggerates differences between layers. The slab's free faces can set its gap. The melt's height is fixed by an assumed volume for each oxide, which the added thickness mostly repeats.", "note": "This is one small glass. Its step scatters from glass to glass by 0.6 to 1.2 V, depending on the layer, so only the mean of many is a prediction. A state's shares are of its weight inside VASP's PAW spheres, and another division would give other shares.", "zero_of_the_shifts": "The blank only adds HfO₂ to HfO₂, which should shift nothing, yet its vacuum step lies 0.26 ± 0.05 V from that of the stack with no layer, for an unknown cause. So the zero of these shifts is unsure by about that much, and those from the blank were mostly more negative than the measured ones.", "threshold_shift_of_all_cells_V": {"mean": -0.34, "standard_error": 0.055, "cells": 128, "mean_from_the_stack_with_no_layer": -0.075}, "r2SCAN": {"vacuum_step_hafnia_less_silica_eV": -2.273, "slab_gap_eV": 2.661, "highest_filled_state_shares": {"O": 0.87, "Si": 0.0, "Hf": 0.03, "Pa": 0.09, "Eu": 0.02}, "lowest_empty_state_shares": {"O": 0.03, "Si": 0.0, "Hf": 0.01, "Pa": 0.96, "Eu": 0.0}, "threshold_shift_V": 0.773, "largest_force_left_eV_per_angstrom": 0.093, "dopants": {"Eu": {"effective_coordination_number": 4.43, "oxygen_bond_angstrom": 2.263, "share_of_its_oxygens_on_Si": 0.38, "share_of_its_oxygens_on_Hf": 0.38}, "Pa": {"effective_coordination_number": 5.62, "oxygen_bond_angstrom": 2.191, "share_of_its_oxygens_on_Si": 0.21, "share_of_its_oxygens_on_Hf": 0.62}}, "Si_O_Si_bridges": 43, "oxygens_on_one_Si": 10, "O_O_bonds": 0}, "structure_from_the_learned_potentials": {"cell_angstrom": [10.5, 10.5, 30.0], "elements": "O Si O O O O Si O O O Si O O O Si O O Si O Si O Si O O O Si O Si Si O Si Si O O O O Si O O O O O Si O O O O O Si Si Si Si O O O O O O O O Si O O Si Si Si O O Si O Si O O Hf O Hf Hf Hf Hf O Hf O Hf Hf O O Hf O Hf O Hf O Hf O O Hf O O O Hf O Hf O O O O O O O O O O Hf O O O O O O O O O O O Hf Hf Hf O Hf O O Hf O O O O Hf O Hf O Hf O O O O Pa O Pa O O Pa Pa O O O O Eu Pa O O O O Eu O O Pa O O O O", "tags": "01010000100110100100010101110100001000111101111011010101101111101001001111221122122112121211222211111221222112212122211112221221111212111222212111111111111111111111111111", "positions_angstrom": [[2.121, 7.28, 5.393], [6.546, 8.579, 10.146], [10.264, 1.556, 8.128], [0.496, 4.009, 11.932], [2.691, 8.242, 7.883], [8.355, 8.876, 6.948], [4.831, 10.38, 6.277], [0.05, 10.174, 6.168], [9.544, 1.754, 18.917], [6.27, 8.581, 8.516], [0.687, 0.964, 6.905], [5.518, 9.655, 10.878], [3.274, 8.422, 10.585], [10.127, 7.461, 5.765], [9.124, 9.415, 11.76], [0.096, 8.623, 8.18], [5.405, 4.219, 6.543], [5.136, 5.816, 10.342], [1.073, 3.748, 7.733], [0.381, 2.865, 8.888], [3.674, 9.359, 5.699], [8.509, 1.57, 12.993], [3.021, 3.514, 5.87], [1.246, 7.106, 10.0], [0.8, 4.905, 5.41], [4.93, 6.225, 14.734], [6.427, 6.86, 14.541], [1.687, 2.96, 11.576], [0.868, 6.426, 5.977], [5.515, 4.549, 11.292], [1.425, 3.586, 6.158], [3.498, 0.993, 8.5], [4.831, 1.484, 5.803], [4.603, 10.494, 7.87], [8.484, 0.39, 11.912], [6.742, 6.724, 6.786], [9.913, 8.779, 6.718], [4.023, 2.496, 8.102], [3.454, 0.608, 10.054], [4.784, 4.911, 13.771], [2.271, 4.337, 18.818], [7.229, 1.366, 13.976], [6.857, 8.356, 7.03], [3.738, 7.268, 14.391], [8.949, 8.397, 12.978], [9.666, 3.545, 9.735], [6.096, 7.093, 10.723], [1.055, 6.288, 7.596], [2.452, 7.106, 11.081], [5.613, 1.522, 14.11], [1.317, 7.613, 8.486], [1.424, 10.49, 12.604], [0.813, 2.128, 5.755], [8.12, 8.836, 10.526], [2.126, 0.716, 7.647], [1.584, 2.634, 9.971], [7.504, 1.108, 17.251], [6.137, 9.443, 6.034], [8.571, 2.959, 12.18], [3.567, 5.992, 10.69], [3.892, 9.839, 10.982], [9.715, 1.384, 14.056], [3.029, 10.096, 12.346], [5.452, 5.758, 7.157], [4.605, 3.899, 12.494], [3.242, 7.932, 6.365], [4.287, 6.706, 6.55], [1.828, 6.904, 12.548], [4.372, 2.923, 6.559], [5.309, 5.519, 8.763], [9.472, 4.02, 11.301], [8.786, 5.432, 11.487], [5.806, 1.873, 18.893], [6.343, 2.828, 17.047], [2.513, 3.445, 22.586], [4.264, 4.859, 23.071], [9.472, 4.734, 16.42], [9.534, 3.173, 20.42], [4.263, 10.106, 23.085], [6.018, 5.971, 22.791], [6.003, 3.229, 20.462], [9.512, 3.441, 22.589], [0.763, 4.856, 23.071], [2.543, 8.357, 20.415], [0.877, 7.261, 20.658], [2.513, 0.719, 22.789], [9.61, 8.398, 20.478], [4.262, 8.732, 24.557], [7.941, 5.837, 19.097], [7.759, 3.484, 24.544], [4.188, 0.574, 19.344], [2.931, 1.165, 16.114], [9.514, 2.19, 24.173], [2.512, 8.693, 22.601], [4.26, 3.487, 24.542], [0.764, 10.105, 23.085], [7.73, 2.051, 20.652], [7.751, 9.801, 20.956], [0.574, 0.252, 17.164], [0.8, 5.847, 19.077], [9.529, 4.465, 18.78], [7.765, 4.857, 23.075], [0.763, 6.291, 24.602], [4.192, 2.002, 20.78], [4.264, 1.048, 24.602], [6.01, 3.447, 22.587], [6.011, 8.694, 22.602], [7.784, 4.568, 20.885], [0.76, 9.783, 20.899], [0.764, 1.047, 24.603], [0.766, 3.485, 24.542], [4.722, 8.95, 16.455], [2.514, 7.438, 24.18], [4.223, 9.814, 20.959], [7.769, 6.291, 24.605], [9.513, 0.714, 22.794], [6.015, 0.719, 22.791], [7.862, 7.209, 20.686], [1.615, 8.009, 15.738], [8.416, 9.387, 16.014], [4.265, 7.221, 20.525], [9.515, 5.969, 22.787], [9.511, 8.69, 22.6], [4.263, 6.292, 24.6], [2.456, 3.147, 20.465], [7.762, 10.104, 23.087], [6.014, 2.195, 24.172], [2.568, 9.762, 18.982], [0.723, 0.497, 19.178], [0.192, 2.906, 16.366], [0.724, 4.581, 20.864], [2.514, 2.195, 24.171], [4.318, 4.553, 20.648], [2.512, 5.971, 22.786], [9.625, 7.038, 18.95], [0.808, 5.546, 16.98], [7.786, 0.61, 19.223], [7.764, 1.046, 24.607], [9.515, 7.437, 24.18], [0.764, 8.732, 24.557], [6.015, 7.44, 24.182], [9.396, 9.772, 19.027], [7.759, 8.731, 24.558], [2.57, 6.922, 18.717], [7.974, 3.448, 16.168], [4.294, 5.602, 18.486], [9.794, 5.655, 14.642], [1.549, 6.323, 14.695], [2.33, 4.402, 14.986], [5.168, 2.431, 12.838], [6.039, 8.34, 20.439], [9.402, 0.671, 16.043], [8.088, 6.1, 17.046], [6.192, 7.041, 18.603], [2.488, 1.772, 18.821], [4.816, 6.028, 16.38], [8.259, 6.465, 13.23], [2.279, 3.011, 16.658], [1.393, 1.579, 12.333], [1.378, 10.126, 14.18], [5.966, 9.882, 18.939], [5.338, 2.365, 15.455], [6.798, 7.937, 16.503], [3.072, 3.651, 12.029], [6.39, 4.369, 18.714], [3.254, 9.556, 15.247], [4.281, 3.687, 17.442], [4.88, 0.104, 14.209], [0.28, 9.732, 11.673], [0.77, 2.019, 20.69]]}, "structure_after_r2SCAN": {"cell_angstrom": [10.5, 10.5, 30.0], "elements": "O Si O O O O Si O O O Si O O O Si O O Si O Si O Si O O O Si O Si Si O Si Si O O O O Si O O O O O Si O O O O O Si Si Si Si O O O O O O O O Si O O Si Si Si O O Si O Si O O Hf O Hf Hf Hf Hf O Hf O Hf Hf O O Hf O Hf O Hf O Hf O O Hf O O O Hf O Hf O O O O O O O O O O Hf O O O O O O O O O O O Hf Hf Hf O Hf O O Hf O O O O Hf O Hf O Hf O O O O Pa O Pa O O Pa Pa O O O O Eu Pa O O O O Eu O O Pa O O O O", "tags": "01010000100110100100010101110100001000111101111011010101101111101001001111221122122112121211222211111221222112212122211112221221111212111222212111111111111111111111111111", "positions_angstrom": [[2.121, 7.28, 5.393], [6.568, 8.629, 10.119], [10.264, 1.556, 8.128], [0.531, 4.08, 11.874], [2.691, 8.242, 7.883], [8.355, 8.876, 6.948], [4.831, 10.38, 6.277], [0.05, 10.174, 6.168], [9.568, 1.861, 18.702], [6.27, 8.581, 8.516], [0.687, 0.964, 6.905], [5.533, 9.671, 10.885], [3.243, 8.498, 10.572], [10.127, 7.461, 5.765], [9.151, 9.607, 11.614], [0.096, 8.623, 8.18], [5.405, 4.219, 6.543], [5.197, 5.865, 10.329], [1.073, 3.748, 7.733], [0.381, 2.865, 8.888], [3.674, 9.359, 5.699], [8.552, 1.735, 12.814], [3.021, 3.514, 5.87], [1.281, 7.082, 9.991], [0.8, 4.905, 5.41], [4.963, 6.284, 14.559], [6.414, 7.0, 14.334], [1.728, 3.034, 11.536], [0.868, 6.426, 5.977], [5.602, 4.568, 11.219], [1.425, 3.586, 6.158], [3.498, 0.993, 8.5], [4.831, 1.484, 5.803], [4.603, 10.494, 7.87], [8.564, 0.62, 11.656], [6.742, 6.724, 6.786], [9.913, 8.779, 6.718], [4.023, 2.496, 8.102], [3.468, 0.646, 10.067], [4.866, 4.918, 13.677], [2.269, 4.433, 18.525], [7.313, 1.425, 13.821], [6.857, 8.356, 7.03], [3.737, 7.284, 14.21], [8.941, 8.648, 12.875], [9.666, 3.56, 9.696], [6.189, 7.126, 10.728], [1.055, 6.288, 7.596], [2.473, 7.159, 11.074], [5.693, 1.521, 13.941], [1.317, 7.613, 8.486], [1.423, 10.584, 12.55], [0.813, 2.128, 5.755], [8.14, 8.953, 10.438], [2.126, 0.716, 7.647], [1.587, 2.63, 9.961], [7.565, 1.306, 17.044], [6.137, 9.443, 6.034], [8.554, 3.196, 12.141], [3.66, 6.09, 10.789], [3.912, 9.882, 10.984], [9.771, 1.516, 13.852], [3.042, 10.128, 12.365], [5.452, 5.758, 7.157], [4.67, 3.917, 12.393], [3.242, 7.932, 6.365], [4.287, 6.706, 6.55], [1.776, 7.008, 12.52], [4.372, 2.923, 6.559], [5.309, 5.519, 8.763], [9.52, 4.155, 11.21], [8.91, 5.611, 11.248], [5.829, 1.958, 18.663], [6.323, 2.957, 16.834], [2.542, 3.515, 22.301], [4.292, 4.93, 22.787], [9.434, 4.845, 16.177], [9.56, 3.284, 20.159], [4.292, 10.177, 22.801], [6.047, 6.042, 22.507], [6.028, 3.306, 20.208], [9.541, 3.512, 22.305], [0.792, 4.927, 22.787], [2.56, 8.421, 20.15], [0.883, 7.364, 20.392], [2.542, 0.79, 22.505], [9.629, 8.502, 20.208], [4.291, 8.803, 24.272], [7.946, 5.942, 18.845], [7.788, 3.554, 24.26], [4.221, 0.67, 19.088], [3.066, 1.182, 15.881], [9.543, 2.261, 23.889], [2.541, 8.763, 22.317], [4.289, 3.558, 24.258], [0.793, 10.175, 22.801], [7.747, 2.159, 20.397], [7.778, 9.898, 20.681], [0.698, 0.596, 16.953], [0.801, 5.954, 18.813], [9.527, 4.571, 18.519], [7.794, 4.927, 22.79], [0.792, 6.361, 24.318], [4.214, 2.07, 20.531], [4.293, 1.118, 24.317], [6.039, 3.517, 22.303], [6.04, 8.765, 22.317], [7.813, 4.661, 20.625], [0.778, 9.865, 20.653], [0.793, 1.117, 24.319], [0.795, 3.556, 24.258], [4.707, 9.032, 16.307], [2.543, 7.508, 23.896], [4.291, 9.886, 20.676], [7.798, 6.361, 24.321], [9.542, 0.784, 22.51], [6.044, 0.79, 22.507], [7.869, 7.322, 20.414], [1.767, 8.109, 15.623], [8.511, 9.615, 15.837], [4.287, 7.295, 20.241], [9.544, 6.04, 22.503], [9.54, 8.761, 22.316], [4.292, 6.362, 24.316], [2.498, 3.252, 20.194], [7.791, 10.175, 22.803], [6.043, 2.265, 23.888], [2.587, 9.874, 18.78], [0.759, 0.609, 18.96], [0.124, 3.055, 16.131], [0.752, 4.672, 20.594], [2.543, 2.266, 23.886], [4.321, 4.612, 20.39], [2.541, 6.042, 22.502], [9.632, 7.131, 18.718], [0.731, 5.755, 16.729], [7.826, 0.726, 18.985], [7.793, 1.116, 24.322], [9.544, 7.508, 23.896], [0.793, 8.803, 24.272], [6.044, 7.51, 23.898], [9.451, 9.896, 18.766], [7.788, 8.802, 24.274], [2.564, 7.005, 18.491], [7.884, 3.648, 15.894], [4.303, 5.688, 18.252], [9.823, 5.789, 14.436], [1.536, 6.402, 14.619], [2.407, 4.478, 14.988], [5.207, 2.428, 12.685], [6.061, 8.448, 20.158], [9.451, 0.912, 15.86], [8.095, 6.232, 16.829], [6.188, 7.11, 18.401], [2.56, 1.87, 18.586], [4.88, 6.089, 16.201], [8.262, 6.646, 12.981], [2.275, 2.955, 16.462], [1.505, 1.678, 12.358], [1.328, 10.191, 14.109], [6.036, 9.979, 18.662], [5.381, 2.354, 15.28], [6.827, 8.171, 16.273], [3.124, 3.72, 11.954], [6.381, 4.474, 18.494], [3.305, 9.613, 14.997], [4.284, 3.756, 17.226], [5.027, 0.071, 14.016], [0.316, 9.879, 11.549], [0.82, 2.129, 20.415]]}, "run_times": ["melt and quench of 2 cells with the learned potential PET-MAD, 64 runs (170 atoms): 2,748 to 5,863 s each on 4 vCPUs (AMD EPYC, Intel Xeon).", "r²SCAN relaxation in VASP, 128 runs (170 atoms): 1,240 to 6,112 s each on 16 vCPUs (AMD EPYC, Intel Xeon).", "HSE06 single point in VASP, 4 runs (170 atoms): 1,778 to 3,280 s each on 16 vCPUs (AMD EPYC)."]}